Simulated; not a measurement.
{"material": "amorphous Al₆₈P₂₆Si₆ oxide", "family": "silicate glasses and oxynitrides", "design": {"base": "Al", "second": "Si", "second_percent": 6, "third": "P", "third_percent": 26, "fourth": null, "fourth_percent": 0, "nitrogen": 0}, "nominal_atomic_percent": {"Al": 24.37, "O": 64.16, "P": 9.32, "Si": 2.15}, "method": "The learned potential PET-MAD-S 1.6 cooled 6 melts of about 101 atoms (starting temperature 3700 to 4100 K) at 81 to 90 K/ps, with its pressure corrected to DFT's, to 45% of their starting temperature, and then to 300 K in a few ps. r²SCAN+rVV10 then relaxed each glass's atoms and volume at 0 K. Springs kept the hot anions from pairing. So fast a quench leaves more disorder than a real glass has, and the composition may really crystallise or unmix. VASP then calculated the cells in r²SCAN+rVV10 at one k-point, without spin. A cell counts as relaxed if no force is over 0.15 eV/Å. A learned potential proposes how the ions follow a strain or a field, and directions in which it slides are pinned. That can leave one cell's modulus a fifth too high. The moduli are Voigt's averages, an upper bound. Neighbours are counted within 1.32 times the cation's usual distance to its three nearest anions, and their means are over the cations. The mean bond length averages each kind of bond's median. The formation energy is from the elements' crystals and molecules, whose runs had their own cutoff and k-meshes, with no correction. The electrons' responses are plain r²SCAN's. The spectrum is of independent electrons on a finer mesh, with the empty bands raised by HSE06's shift. Tauc's line is fitted where α is 30,000 to 200,000 per cm, and no gap is given where it ends well below the cells' lowest transitions. The index is at 633 nm, from ε∞ in a finite field, with that spectrum's dispersion.", "check_against_measurements": {"summary": "Against measurements on dense films and bulk glasses of oxides and oxynitrides, this method's mean error, and its root-mean-square error in a change, were: density 1% low and 5% (45 cases); Young's modulus 18% low and 21% (29 cases); index 1% high and 3% (34 cases); dielectric constant κ 3% low and 37% (76 cases); Tauc gap 13% low and 23% (31 cases, and 1 with no value). Over amorphous materials of all sorts, they were 1% high and 2% for 50 bond lengths, and 1% high and 13% for 53 coordination numbers. No formation energy or thermal conductivity was compared.", "properties": {"density": {"bar": "met", "least_change_taken_as_resolved": "12%"}, "Young's modulus": {"bar": "missed, with an error in a change of 21% (23% among films), against a bar of 11% and 64% for predicting no change", "least_change_taken_as_resolved": "26%"}, "refractive index": {"bar": "missed, with an error in a change of 4.1% among films, against a bar of 3.5% and 19% for predicting no change", "least_change_taken_as_resolved": "7%"}, "dielectric constant κ": {"bar": "missed, with an error in a change of 37% (45% among films), against a bar of 15% and 90% for predicting no change", "least_change_taken_as_resolved": "57%"}, "Tauc gap": {"bar": "missed, with an error in a change of 23%, against a bar of 9% and 39% for predicting no change", "least_change_taken_as_resolved": "26%"}, "mean bond length": {"bar": "missed, with an error in a change of 2.7% among films, against a bar of 2% and 22% for predicting no change", "least_change_taken_as_resolved": "4%"}, "mean coordination number": {"bar": "missed, with an error in a change of 13% (15% among films), against a bar of 10% and 69% for predicting no change", "least_change_taken_as_resolved": "17%"}}}, "density_g_per_cm3": {"mean": 2.839, "standard_error": 0.062, "cells": 6}, "youngs_modulus_gpa": {"mean": 101.101, "standard_error": 6.913, "cells": 6}, "refractive_index": {"mean": 1.592, "standard_error": 0.01, "cells": 4}, "static_dielectric_constant": {"mean": 6.265, "standard_error": 0.284, "cells": 4}, "tauc_gap_ev": {"mean": 6.493, "standard_error": 0.092, "cells": 4}, "mean_coordination": {"mean": 4.318, "standard_error": 0.045, "cells": 6}, "mean_bond_length_angstrom": {"mean": 1.722, "standard_error": 0.004, "cells": 6}, "formation_energy_ev_per_atom": {"mean": -2.968, "standard_error": 0.003, "cells": 6}, "reuss_lower_bound_on_youngs_modulus_gpa": 89.53, "neighbours": {"Al": {"O": {"number": 4.459, "median_distance_angstrom": 1.798}}, "O": {"Al": {"number": 1.701, "median_distance_angstrom": 1.798}, "P": {"number": 0.577, "median_distance_angstrom": 1.523}, "Si": {"number": 0.137, "median_distance_angstrom": 1.622}}, "P": {"O": {"number": 4.0, "median_distance_angstrom": 1.523}}, "Si": {"O": {"number": 4.077, "median_distance_angstrom": 1.622}}}, "spectrum": {"note": "Near and below the gap it includes the defect states that so fast a quench leaves.", "photon_energy_ev": [5.5, 6.0, 6.5, 7.0, 7.5, 8.0, 8.5, 9.0, 9.5], "epsilon_2": [0.001, 0.005, 0.027, 0.079, 0.158, 0.305, 0.491, 0.694, 0.942]}, "notes_on_the_results": {"remarks": ["HSE06's highest filled and lowest empty levels at Γ, which may be a defect's, lie 5.28, 6.06, 5.92, 6.27 eV apart in the cells. It puts the six levels on each side of the gap 1.16 eV further apart, on average, than r²SCAN does.", "Tauc's line is fitted to the cells' mean r²SCAN spectrum of independent electrons, raised by that much, where α is 30,000 to 200,000 cm⁻¹. α first reaches 10,000 cm⁻¹ at 6.75 eV and 100,000 cm⁻¹ at 8.45 eV.", "The cells' own indices are 1.570, 1.615, 1.580, 1.601, and those cells' mean density is 2.862 g/cm³."]}, "run_times": ["melt and quench on the learned potential PET-MAD-S 1.6 (with VASP's single points, to correct its pressure), 6 runs (100 to 103 atoms): 4,596 to 6,628 s each on 4 vCPUs (AMD EPYC).", "r²SCAN+rVV10 relaxation in VASP, 6 runs (100 to 103 atoms): 215 to 692 s each on 16 vCPUs (AMD EPYC).", "r²SCAN response to a field in VASP, 4 runs (100 to 101 atoms): 647 to 1,241 s each on 16 vCPUs (AMD EPYC).", "r²SCAN response to a field in VASP (again, by damped steps, as the Born charges had missed their sum rule) (100 atoms): 1,807 s on 16 vCPUs (AMD EPYC).", "r²SCAN+rVV10 force constants in VASP, 4 runs (100 to 101 atoms): 383 to 622 s each on 16 vCPUs (AMD EPYC).", "r²SCAN+rVV10 elastic constants in VASP, 6 runs (100 to 103 atoms): 695 to 1,130 s each on 16 vCPUs (AMD EPYC).", "HSE06 levels in VASP, 4 runs (100 to 101 atoms): 101 to 162 s each on 16 vCPUs (AMD EPYC, Intel Xeon).", "r²SCAN optical spectrum in VASP, 4 runs (100 to 101 atoms): 386 to 721 s each on 16 vCPUs (AMD EPYC)."]}